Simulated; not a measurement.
{"subject": "Diffusion of one Mo adatom on Cu(111) under 1.5% of biaxial compression", "series": ["Adatoms on Cu(111) under 1.5% of biaxial compression, in which the adatom changes", "Mo adatoms on Cu(111), under strain, in which the biaxial strain changes"], "substrate": "The cell has Cu₆₄ and one adatom, in 9.92 × 9.92 Å at 60°, and is 21.7 Å high. It was cut from the fcc crystal (a = 3.561 Å in r²SCAN+rVV10), with close-packed rows along x, and its lowest 32 atoms are held. The clean slab was relaxed in each semilocal method, also from one random shake, which found nothing lower by over 0.02 eV. No other reconstruction was tried, whatever the real face does.", "method": {"r²SCAN+rVV10": "Plane-wave PAW in the DFT code, with a cutoff of 450 eV (the middle of a smooth one), 3 × 3 k-points centred on Γ, Gaussian smearing of 0.15 eV extrapolated to zero, and a dipole correction. Spin is collinear, with a free moment. Each site and saddle is converged to 0.03 eV/Å on DFT's own forces, and each saddle's DFT curvature along its path is negative or nearly zero, unless a doubt says otherwise. Forces had an SCF tolerance of 1e-6 eV an atom, which is looser than the default. Each energy had the default, and the program's search for lower electronic states.", "PBEsol": "Converged in the same way at its own lattice constant (+0.1%), with a cutoff of 420 eV. Its points began at r²SCAN+rVV10's, and it had no search of its own for other sites or paths.", "RPBE": "Converged in the same way at its own lattice constant (+3.2%), with a cutoff of 420 eV. Its points began at r²SCAN+rVV10's, and it had no search of its own for other sites or paths.", "search": "The learned potential PET-MAD-S v1.6.0 and then PET-OMat-S v1.0.0, corrected to this case's 12 r²SCAN+rVV10 points, proposed the structures. From 6 unlike places it found 2 sites and traced 1 path between sites, and 6 exchanges with one surface atom, of which DFT followed the lowest if it came within about 0.6 eV of the hops. Every energy here is DFT's, but which sites a saddle joins, and the stability of each point in other directions, rest on that corrected potential. An exchange that DFT didn't follow can still end far below the adatom's lowest site.", "left_out": "The energies have no zero-point or thermal part, and no spin–orbit coupling. The cell is neutral, and the surface has no defects but those named."}, "known_errors": ["No measurement on a strained, capped, alloyed or partly covered metal was compared. Against 87 measured barriers on flat faces, mostly of metals, r²SCAN+rVV10's median error is 26% (0.08 eV), more often too high than too low, which misses our mark of 20%. Between cases that share an adatom or a substrate and differ by over 0.1 eV, it has the right order in 169 of 186 pairs, with a mean error of 47% of the mean difference. The measurements have errors too, and those of different laboratories sometimes differ severalfold. On the 67 that all three have, the median errors are 25% in r²SCAN+rVV10, 26% in PBEsol and 19% in RPBE.", "Against 26 measured adsorption energies of metal atoms, nearly all on metals, r²SCAN+rVV10's median error is 26% (0.53 eV; always guessing the measured median gives 15%), and it binds too strongly in 21. That misses our mark of 10%.", "A harder search from other starts, begun on another potential, was made for 24 random cases of this sort. It changed none of 31 barriers by over 0.03 eV, and 2 more had a value in only one of the searches. Rearranged structures are only met by chance, and it met one over 0.1 eV below the usual search's lowest in 1 of those cases. In one its lowest site was 1.6 eV (20%) higher.", "In 15 random cases on flat metals, two more layers with a finer k-mesh and more vacuum changed barriers by a mean of 0.01 eV (2% of their mean size) and at most 0.03 eV, and adsorption energies by a mean of 0.04 eV (1% or less of their mean size) and at most 0.14 eV. In 1 case the larger cell gave no barrier. In one more the two cells' lowest sites were unlike structures, 2.8 eV apart.", "In 11 random cases on flat metals, a wider cell changed barriers by a mean of 0.01 eV (3% of their mean size) and at most 0.07 eV, and adsorption energies by a mean of 0.04 eV (1% of their mean size) and at most 0.11 eV. In one more the two cells' lowest sites were unlike structures, 1.1 eV apart."], "meanings": "An adsorption energy is from the clean slab and the free atom, and is negative where the atom binds. A barrier for hopping is the highest saddle on the lowest route that was found from the adatom's lowest site to a copy of it, less that site's energy. A structure counts as rearranged, and not as a site, if an atom of the slab has left its place, or if the adatom lies over 2 Å below where it would touch the slab from above (by covalent radii).", "energies_eV": {"barrier for hopping, in the easiest direction": {"r²SCAN+rVV10": 0.019, "PBEsol": 0.019, "RPBE": 0.017}, "adsorption energy": {"r²SCAN+rVV10": -2.54, "PBEsol": -2.854, "RPBE": -1.993}}, "agreement_between_methods": ["The barrier for hopping spans 0.002 eV among these 3 methods, or 11% of their mean size.", "The adsorption energy spans 0.861 eV among these 3 methods, or 35% of their mean size.", "They agree on the sign of each energy that more than one of them gives."], "rates_per_second": {"about": "At 25, 100, 250 and 400 °C, for crossing one copy of that saddle from the site that its barrier counts from, by transition-state theory with no tunnelling or recrossing. Every method takes r²SCAN+rVV10's prefactors, which treat the adatom alone, on a held slab, as a quantum harmonic oscillator. The prefactors haven't been checked against measurements, and an error of 0.1 eV in a barrier changes a rate 49-fold at 25 °C and 5.6-fold at 400 °C.", "hopping, in the easiest direction": {"prefactor": "1.2e12, 1.2e12, 1.2e12, 1.2e12 (from vibrations of 1.5, 1.7 and 4.1 THz at the site, and 2.1 and 4.2 THz across the saddle)", "note": "The barrier is under 3 kT from 25 °C in r²SCAN+rVV10, PBEsol and RPBE. The motion is then no longer by separate hops, and the rate is only a scale.", "r²SCAN+rVV10": "5.6e11, 6.5e11, 7.7e11, 8.5e11", "PBEsol": "5.6e11, 6.5e11, 7.7e11, 8.5e11", "RPBE": "6.1e11, 6.9e11, 8.1e11, 8.8e11", "fastest_over_slowest": "1.1, 1.1, 1, 1"}}, "routes_in_r²SCAN+rVV10": {"barrier for hopping, in the easiest direction": "Routes of this height span the whole plane. On the corrected potential one of them has 2 moves, of 1.4 and 1.4 Å, and advances by (-1.2, -2.1) Å."}, "sites_and_saddles_in_r²SCAN+rVV10": {"lowest site": {"place": "an fcc hollow (above no atom of the second layer)", "nearest_neighbours_A": "1 Cu at 2.57, 1 Cu at 2.59, 1 Cu at 2.61", "height_over_the_clean_slab's_outermost_atom_A": 2.1, "most_displaced_atom_of_the_slab": "Cu, by 0.06 Å", "adatom's_Bader_charge_e": 0.42, "adatom's_Hirshfeld_moment_muB": 4.27, "cell's_moment_muB": 4.97, "change_in_the_work_function_eV": -0.91, "atoms_around_the_adatom_A": "Mo 0.00 0.00 0.00; Cu 0.04 1.40 -2.15; Cu -1.23 -0.80 -2.14; Cu 1.29 -0.79 -2.12; Cu -2.43 1.36 -2.05; Cu 2.50 1.36 -2.05; Cu 0.04 -2.92 -2.06"}, "saddle of the hop": {"energy_over_the_lowest_site_eV": 0.019, "place": "a bridge", "nearest_neighbours_A": "2 Cu at 2.53, 1 Cu at 2.84, 1 Cu at 3.01", "height_over_the_clean_slab's_outermost_atom_A": 2.09, "most_displaced_atom_of_the_slab": "Cu, by 0.10 Å", "adatom's_Bader_charge_e": 0.42, "adatom's_Hirshfeld_moment_muB": 4.27, "cell's_moment_muB": 4.96, "change_in_the_work_function_eV": -0.9, "adatom's_rough_share_of_the_motion_along_the_path": 0.97, "atoms_around_the_adatom_A": "Mo 0.00 0.00 0.00; Cu -0.53 -1.18 -2.18; Cu 0.76 1.06 -2.18; Cu -1.72 1.00 -2.02; Cu 1.94 -1.12 -2.02; Cu -2.99 -1.14 -2.07; Cu -0.51 3.16 -2.07; Cu 0.73 -3.29 -2.07; Cu 3.22 1.01 -2.07"}, "other site 1": {"energy_over_the_lowest_site_eV": 0.013, "place": "an hcp hollow (above an atom of the second layer)", "nearest_neighbours_A": "2 Cu at 2.59, 1 Cu at 2.60", "height_over_the_clean_slab's_outermost_atom_A": 2.11, "most_displaced_atom_of_the_slab": "Cu, by 0.05 Å", "adatom's_Bader_charge_e": 0.42, "adatom's_Hirshfeld_moment_muB": 4.28, "cell's_moment_muB": 4.96, "change_in_the_work_function_eV": -0.91, "atoms_around_the_adatom_A": "Mo 0.00 0.00 0.00; Cu -1.26 0.72 -2.15; Cu 1.27 0.72 -2.14; Cu 0.01 -1.47 -2.14; Cu 0.01 2.84 -2.06; Cu -2.46 -1.44 -2.06; Cu 2.48 -1.44 -2.06; Cu 0.01 -0.01 -4.20"}}, "clean_surface": {"work_function_eV": {"r²SCAN+rVV10": 4.97, "PBEsol": 4.97, "RPBE": 4.64}, "top_layer's_d_band_centre_from_the_Fermi_level_eV": {"r²SCAN+rVV10": {"Cu": -2.69}}}, "free_atom": {"moment_muB": {"r²SCAN+rVV10": 6.0, "PBEsol": 6.0, "RPBE": 6.0}}, "run_times": ["r²SCAN+rVV10 relaxation of a bulk metal in the DFT code (1 atoms): 8 s on 8 vCPUs (AMD EPYC).", "r²SCAN+rVV10 relaxation of a clean slab (64 atoms): 375 s on 16 vCPUs (AMD EPYC).", "search for sites and paths on the learned potential PET-MAD-S v1.6.0 (65 atoms): 191 s on 8 vCPUs (AMD EPYC).", "r²SCAN+rVV10 single points that steer the search in the DFT code, 5 runs (65 atoms): 72 to 244 s each on 16 vCPUs (AMD EPYC, AMD EPYC 9755, Intel Xeon).", "search for sites and paths on the learned potential PET-OMat-S v1.0.0, corrected to the DFT points so far, 3 runs (65 atoms): 51 to 178 s each on 8 vCPUs (AMD EPYC).", "r²SCAN+rVV10 points that settle a minimum, and its search for lower states, in the DFT code, 2 runs (65 atoms): 246 to 555 s each on 16 vCPUs (AMD EPYC, Intel Xeon).", "r²SCAN+rVV10 points that settle a saddle, and its search for lower states, in the DFT code (65 atoms): 618 s on 16 vCPUs (Intel Xeon).", "r²SCAN+rVV10 single point of a clean slab, with the search for lower states, in the DFT code (64 atoms): 268 s on 16 vCPUs (AMD EPYC).", "r²SCAN+rVV10 states of a free atom in the DFT code (1 atoms): 25 s on 8 vCPUs (AMD EPYC).", "r²SCAN+rVV10 single points for the adatom's vibrations in the DFT code, 2 runs (65 atoms): 314 to 700 s each on 16 vCPUs (AMD EPYC, AMD EPYC 9755).", "PBEsol relaxation of a bulk metal in the DFT code (1 atoms): 7 s on 8 vCPUs (AMD EPYC).", "PBEsol relaxation of a clean slab, 2 runs (64 atoms): 14 to 215 s each on 16 vCPUs (AMD EPYC).", "PBEsol single point of a clean slab, with the search for lower states, in the DFT code (64 atoms): 183 s on 16 vCPUs (AMD EPYC).", "PBEsol states of a free atom in the DFT code (1 atoms): 10 s on 8 vCPUs (AMD EPYC).", "PBEsol points that settle a minimum, and its search for lower states, in the DFT code, 2 runs (65 atoms): 206 to 314 s each on 16 vCPUs (AMD EPYC, Intel Xeon 6975P-C).", "PBEsol points that settle a saddle, and its search for lower states, in the DFT code (65 atoms): 1,530 s on 16 vCPUs (Intel Xeon).", "RPBE relaxation of a bulk metal in the DFT code (1 atoms): 6 s on 8 vCPUs (AMD EPYC).", "RPBE relaxation of a clean slab, 2 runs (64 atoms): 24 to 195 s each on 16 vCPUs (AMD EPYC).", "RPBE single point of a clean slab, with the search for lower states, in the DFT code (64 atoms): 233 s on 16 vCPUs (AMD EPYC).", "RPBE states of a free atom in the DFT code (1 atoms): 9 s on 8 vCPUs (AMD EPYC).", "RPBE points that settle a minimum, and its search for lower states, in the DFT code, 2 runs (65 atoms): 215 to 446 s each on 16 vCPUs (AMD EPYC, Intel Xeon).", "RPBE points that settle a saddle, and its search for lower states, in the DFT code (65 atoms): 236 s on 16 vCPUs (AMD EPYC)."]}